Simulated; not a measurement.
{"formula": "HfTi4Fe5", "space_group": "P4/mmm", "property": "Bader charges", "method": {"name": "r²SCAN, with Bader's analysis of the density", "program": "our DFT code", "known_error": "In our tests on over 100 crystals, our DFT code's and VASP's mean charges of an element differed by 0.01 e in the median, and by about 0.3 e at most, in perchlorates, where our DFT code's match a calculation with all the electrons."}, "notes": ["A Bader charge is not an oxidation state: in a salt it's usually smaller, and in an alloy it also counts how the atoms share the space.", "Our own script averages the atoms' charges, and gives any maximum of the density on a bond between two like atoms of a non-metal or metalloid to those atoms.", "Electrons between the atoms, as in an electride, count as an atom's unless the density has a maximum there.", "The values leave out spin–orbit coupling.", "The remaining notes are on the crystal's structure and ground state.", "r²SCAN puts the magnetic metals Cr, Fe and Co too low in energy beside many of their compounds, so one that has been made can seem unstable, most of all where that element is among its competing phases."], "structure": {"cell": {"a": 2.977, "c": 14.894}, "sites": [["Hf", "1a", 0, 0, 0], ["Ti", "2g", 0, 0, 0.2057], ["Ti", "2g", 0, 0, 0.402], ["Fe", "1d", 0.5, 0.5, 0.5], ["Fe", "2h", 0.5, 0.5, 0.1092], ["Fe", "2h", 0.5, 0.5, 0.3042]], "relaxed_in": "r²SCAN", "starting_structure": "a calculated one from the Alexandria database"}, "values": {"mean_charges_e": {"Hf": 1.28, "Ti": 1.31, "Fe": -1.31}, "mean_basin_volumes_Å3": {"Hf": 12.9, "Ti": 9.5, "Fe": 16.2}}, "ground_state": {"method": "r²SCAN", "program": "our DFT code", "energy_above_hull_meV_per_atom": 37, "magnetic_order": "none"}, "run_times": {"this_property": ["Our DFT code, r²SCAN single point with Bader charges (10 atoms, 676 k-points): 34 s on 4 vCPUs (AMD EPYC)."]}}